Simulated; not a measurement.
{"formula": "MnInBr2F", "space_group": "P4/mmm", "property": "refractive index and optical absorption", "method": {"name": "r²SCAN+U+rVV10 by independent particles, moved to HSE06's gap, without excitons, local fields, phonons or spin–orbit coupling", "program": "dft", "known_error": "We have no test on magnets, and in our tests on 54 other crystals with direct gaps over 1.2 eV, it missed the refractive index measured below the gap by 3% on average."}, "notes": ["In a magnet one shift for all transitions is crude, and those within an ion's own shell, which colour many such crystals, are missing.", "Spin–orbit coupling, which is left out, may change the gap and this spectrum.", "The onsets share the error of HSE06's gap. We have no test on such magnets, and in our tests on 44 magnetic insulators of 3d metals HSE06 missed the measured gap by 0.7 eV on average.", "The remaining notes are on the crystal's structure and ground state.", "In our tests on five chlorides and bromides, the gap in r²SCAN with a U was up to 1.5 eV too narrow. We have tested no fluoride, whose gap may be several eV too narrow.", "r²SCAN+U+rVV10 can choose the wrong magnetic order, or give one to a crystal that really has none."], "caution": "Some of these results are doubtful; see the notes after them.", "structure": {"cell": {"a": 5.467, "c": 4.006}, "sites": [["Mn", "1a", 0, 0, 0], ["In", "1d", 0.5, 0.5, 0.5], ["Br", "2f", 0, 0.5, 0], ["F", "1b", 0, 0, 0.5]], "relaxed_in": "r²SCAN+U+rVV10 (U = 1.7 eV on Mn)", "starting_structure": "a calculated one from the Alexandria database"}, "values": {"refractive_index_at_long_wavelengths": 2.23, "electronic_permittivity": 4.98, "refractive_index_at_589_nm": 2.43, "refractive_index_at_589_nm_by_polarisation": {"across c": 2.4, "along c": 2.51}, "birefringence_at_long_wavelengths": 0.051, "birefringence_at_589_nm": 0.108, "abbe_number": null, "onset_of_direct_absorption_at_1_per_μm_eV": 2.17, "onset_above_band_gap_eV": 0.46, "onset_of_direct_absorption_at_10_per_μm_eV": 3.52, "direct_absorption_at_589_nm_per_μm": 0.65, "efficiency_of_an_ideal_solar_cell_0.5_μm_thick_by_direct_absorption_percent": 13.6}, "ground_state": {"method": "r²SCAN+U+rVV10", "program": "dft", "energy_above_hull_meV_per_atom": 41, "magnetic_order": "antiferromagnetic"}, "notes_on_the_results": {"notes": ["Every transition is moved up by 0.30 eV, which makes the least direct gap 1.72 eV, as in HSE06. That is also its band gap.", "The transition across r²SCAN+U+rVV10's least direct gap is forbidden or nearly so: its Kane energy 2|p|²/m is under 0.01 eV. The first transition at that point whose mean Kane energy is 1 eV or more lies 0.34 eV higher.", "Direct absorption that is under 1 per μm, but can still matter in a thick piece, begins at the least direct gap of 1.72 eV.", "Some polarisation reaches 1 per μm at 2.07 eV, and at 3.01 eV all of them do, a spread of 0.94 eV. By axis, it is first reached at 3.01 eV across c and 2.07 eV along c.", "Up to 9 eV, the mean ε₂, smoothed by 0.1 eV, has peaks of 6.7 at 4.5 eV and 6.9 at 5.8 eV.", "Light of 589 nm lies above the direct gap, so the index there is the real part of a complex one, which we haven't tested and which can change fast with the wavelength. The mean index rises by 0.1140 from 656 to 486 nm, for an Abbe number of 12.6, which doesn't count, since the crystal absorbs at or near those wavelengths.", "Sunlight (AM1.5G) offers 22.0 mA/cm² above the band gap of 1.72 eV, of which a film 500 nm thick on a mirror, with no reflection at its front, absorbs 10.6. With only the radiative loss of a perfect absorber with that gap, a film's efficiency would be 13.6%."]}, "run_times": {"this_property": ["HSE06 single point with band energies (10 atoms, 3×3×3 k-mesh, bands at 1 k-point, spin-polarised): 18 s on 16 vCPUs (Intel Xeon).", "PBEsol+U single point (10 atoms, 16 k-points, spin-polarised): 7 s on 4 vCPUs (Intel Xeon).", "HSE06 single point (10 atoms, 3×3×3 k-mesh, spin-polarised): 13 s on 16 vCPUs (Intel Xeon).", "r²SCAN+U+rVV10 single point with independent-particle optics (10 atoms, 192 k-points, 48-point k-mesh for the optics, 104 bands, k·p interpolation between the k-points, spin-polarised): 2.5 min on 4 vCPUs (Intel Xeon).", "r²SCAN+U+rVV10 single point with independent-particle optics (10 atoms, 192 k-points, 1 k-point for the optics, 26 empty bands, spin-polarised): 50 s on 4 vCPUs (Intel Xeon).", "Together these used 22 vCPU-minutes."]}}